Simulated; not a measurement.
{"formula": "PuP2ClO8", "space_group": "C2/m", "property": "relaxed structure and formation energy", "method": {"name": "r²SCAN", "program": "dft", "known_error": "On compounds of Pa to Cm in our tests, with or without rVV10, it missed over 50 measured formation enthalpies by 0.07 to 0.08 eV per atom and 147 volumes by 2.2% on average."}, "notes": ["A learned potential took the relaxation's first steps, and DFT finished it. No distortion of lower symmetry was looked for, except any that an order of spins or orbitals brings, so the crystal may be unstable against one.", "The values with spin–orbit coupling rest on a further run, with no atom moved and the spins started along c. All the others leave it out. With Pa to Cm we haven't tested the coupling's effect on the formation energy against measurement, and it can differ much between functionals and between programs.", "The hull is built from a list of measured and predicted phases of these elements, in the same method. Most of those were relaxed by a learned potential and then loosely by DFT, which in a few left the potential's cell as it was.", "In our tests the cohesive energies of Th to Cm missed by up to 1 eV per atom.", "The density takes Pu's mass number as 244.", "A label such as O1 counts that element's sites, in the structure's order.", "Our list of phases has no other structure of this formula, so none was compared.", "A partly filled 5f shell has several states in r²SCAN, and a calculation can end in one that is up to 0.1 eV per atom above the lowest, with another gap and another ranking of the magnetic orders.", "The moments on plutonium are the spins alone, without the orbital moment, which opposes the spin and is usually as large or larger. The real moments on plutonium, and their order, may be quite different, or they may vanish.", "Plutonium has no stable isotope, so this crystal is radioactive.", "r²SCAN can give a metal moments that are too large, or that the real one lacks, and can choose the wrong order."], "caution": "Some of these results are doubtful; see the notes after them.", "structure": {"cell": {"a": 9.71, "b": 5.659, "c": 8.109, "beta": 108.74}, "sites": [["Pu", "2a", 0, 0, 0], ["P", "4i", 0.2857, 0, 0.786], ["Cl", "2c", 0, 0, 0.5], ["O", "4i", 0.1803, 0, 0.8894], ["O", "4i", 0.202, 0, 0.5845], ["O", "8j", 0.1185, 0.2789, 0.178]], "relaxed_in": "r²SCAN", "before_relaxation": {"source": "a calculated one from the Alexandria database", "space_group": "C2/m", "cell": {"a": 9.61, "b": 5.64, "c": 8.366, "beta": 107.84}, "sites": [["Pu", "2a", 0, 0, 0], ["P", "4i", 0.2848, 0, 0.7863], ["Cl", "2c", 0, 0, 0.5], ["O", "4i", 0.1742, 0, 0.8876], ["O", "4i", 0.2101, 0, 0.5943], ["O", "8j", 0.1161, 0.2772, 0.1666]]}}, "values": {"formation_energy_eV_per_atom": -2.16, "energy_above_hull_meV_per_atom": 134, "cohesive_energy_eV_per_atom": 5.0, "band_gap_eV": 0.0, "states_at_fermi_level_per_eV_per_atom": 0.08, "unenhanced_sommerfeld_coefficient_mJ_per_K2_per_mol_of_atoms": 0.19, "density_g_per_cm3": 3.69, "volume_Å3_per_atom": 17.58, "magnetic_order": "ferromagnetic", "kind_of_order_is_decided_in_this_method": true, "net_moment_μB_per_formula_unit": 3.0, "formation_energy_with_spin_orbit_eV_per_atom": -2.177, "band_gap_with_spin_orbit_eV": 0.0, "states_at_fermi_level_with_spin_orbit_per_eV_per_atom": 0.16, "dimensions_of_bonding": 3, "is_polar": false, "nearest_neighbours_Å": {"P–O": 1.52, "Cl–O": 1.86, "Pu–O": 2.2}, "neighbours": {"Pu": "6 O (4 at 2.20 and 2 at 2.21 Å) [PuO₆ octahedron]", "P": "4 O (1 at 1.52, 2 at 1.53 and 1 at 1.57 Å)", "Cl": "2 O at 1.86 Å (180° apart)", "O1": "1 P at 1.52 Å and 1 Pu at 2.21 Å", "O2": "1 P at 1.57 Å and 1 Cl at 1.86 Å (P–O–Cl 121°)", "O3": "1 P at 1.53 Å and 1 Pu at 2.20 Å"}, "lowest_mixture_of_other_formulas": [{"formula": "PuP4O12", "space_group": "C2/m", "share_of_atoms": 0.472, "formation_energy_eV_per_atom": -2.535, "structure_is_by_analogy": true}, {"formula": "PuO(PO4)", "space_group": "P-1", "share_of_atoms": 0.389, "formation_energy_eV_per_atom": -2.793, "structure_is_by_analogy": true}, {"formula": "Cl2", "space_group": "Cmce", "share_of_atoms": 0.083, "formation_energy_eV_per_atom": -0.108, "structure_is_from": "the Materials Project"}, {"formula": "O2", "space_group": "C2/m", "share_of_atoms": 0.056, "formation_energy_eV_per_atom": -0.028, "structure_is_from": "the Materials Project"}], "energy_above_that_mixture_meV_per_atom": 134}, "notes_on_the_results": {"notes": ["The states at the Fermi level are averaged over about 0.1 eV. Its bands overlap so little that this average may be what gives it most of them, so they and the Sommerfeld coefficient are only rough.", "Through its 6 O, Pu shares corners with 6 P. Through its 4 O, P shares corners with 3 Pu. That count leaves out Cl.", "Without a learned potential's first steps, DFT ends in a similar structure, which isn't clearly lower.", "The formation energy is relative to distorted δ-Pu (not its usual form, antiferromagnetic in r²SCAN, unlike the real metal), black P (measured enthalpies usually start from red P or else from white P, which lies higher), Cl₂ molecules and O₂ molecules.", "Any gap is under 0.05 eV, as the valence and conduction bands touch or nearly do. They are at most 0.03 eV apart. r²SCAN puts the filled 5f levels of plutonium too high and the empty ones too low, which can close a gap, and then makes its magnetic order unreliable. Such salts are usually insulators, so the real crystal may well have a gap.", "With spin–orbit coupling it has no gap, as the valence and conduction bands, of both spins together, touch."]}, "run_times": {"relaxation_and_ground_state": ["The learned potential PET-OMat, first guess at the structure, which DFT may not use (12 atoms): 12 s on 4 vCPUs (AMD EPYC).", "r²SCAN single point, 3 runs (spin-polarised): from 65 s (24 atoms, 24 k-points) to 5.6 min (12 atoms, 48 k-points) on 4 vCPUs, summing to 9.4 min.", "r²SCAN single point, 23 runs (spin-polarised): from 22 s (24 atoms, 72 k-points, light settings) to 2.9 min (24 atoms, 243 k-points) on 16 vCPUs, summing to 23 min.", "r²SCAN relaxation, with its SCF unconverged (12 atoms, 192 k-points, spin-polarised): 47 s on 16 vCPUs (AMD EPYC).", "r²SCAN relaxation, 11 runs (spin-polarised): from 16 s (12 atoms, 75 k-points, 2 steps) to 36 min (24 atoms, 243 k-points, 21 steps) on 16 vCPUs, summing to 1.7 h.", "r²SCAN single point with band energies, 3 runs (12 atoms, 450 k-points, spin-polarised): from 89 s (bands at 32 k-points) to 2.2 min (bands at 300 k-points) on 16 vCPUs (Intel Xeon), summing to 5.6 min.", "r²SCAN single point with density of states (12 atoms, 100 k-points, 800-point k-mesh for the density of states, spin-polarised): 52 s on 16 vCPUs (Intel Xeon).", "r²SCAN+SOC single point with density of states (12 atoms, 100 k-points, 800-point k-mesh for the density of states): 4.9 min on 16 vCPUs (Intel Xeon).", "r²SCAN+SOC single point with band energies (12 atoms, 100 k-points, bands at 17 k-points): 3.4 min on 16 vCPUs (Intel Xeon).", "Together these used 38 vCPU-hours."]}}